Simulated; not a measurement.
{"formula": "Au3AsS3", "space_group": "R3c", "property": "electronic permittivity and Born charges", "method": {"name": "HSE06 perturbation theory, with the ions held, on the structure from r²SCAN", "program": "dft", "known_error": "In our tests of HSE06 on 19 crystals without moments, the electronic permittivity was typically 2% from the measured one, and at worst 35% too low."}, "notes": ["The indices and the reflectance, at normal incidence, hold well below the gap and above the vibrations, and the polarisability is by Clausius and Mossotti's relation. A single permittivity is a mean over directions, and the single index and the reflectance follow from the mean electronic permittivity. The principal indices are listed lowest first, and the birefringence is their spread.", "Tensors have x along a and y in the plane of a and b, and a Born tensor is that of the atom at its site's listed position, with a row for each direction of the field.", "The structure's stability wasn't tested in HSE06.", "The values leave out spin–orbit coupling.", "The remaining notes are on the crystal's structure and ground state.", "The gap in r²SCAN is typically 20 to 30% too narrow, by our tests."], "caution": "The crystal's structure or ground state is in some doubt; see the notes after the results.", "structure": {"cell": {"a": 10.879, "c": 9.099}, "sites": [["Au", "18b", 0.0421, 0.4485, 0], ["As", "6a", 0, 0, 0.1219], ["S", "18b", 0.2104, 0.0899, 0.4914]], "relaxed_in": "r²SCAN", "starting_structure": "a guess, made by putting other elements into another crystal's structure, and relaxing or resizing it with learned potentials"}, "values": {"electronic_permittivity": 7.77, "refractive_index": 2.79, "principal_refractive_indices": [2.742, 2.81, 2.81], "birefringence": 0.068, "reflectance_below_the_gap": 0.223, "electronic_polarisability_Å3_per_formula_unit": 25.7, "electronic_permittivity_tensor": [[7.9, 0, 0], [0, 7.9, 0], [0, 0, 7.52]], "born_charges_e": [{"site": "Au", "mean": 0.27, "tensor": [[0.22, -0.06, 0.31], [-0.03, 0.21, 0.16], [0.39, 0.21, 0.36]]}, {"site": "As", "mean": 2.05, "tensor": [[2.46, -0.24, 0], [0.24, 2.46, 0], [0, 0, 1.21]]}, {"site": "S", "mean": -0.95, "tensor": [[-1.44, -0.38, 0.66], [-0.24, -0.63, 0.05], [0.34, 0.08, -0.77]]}]}, "ground_state": {"method": "r²SCAN", "program": "dft", "energy_above_hull_meV_per_atom": 25, "magnetic_order": "none"}, "notes_on_the_results": {"notes": ["The remaining notes are on the crystal's structure and ground state.", "Learned potentials relaxed some other structures of this formula and put them higher, and DFT didn't calculate them, so one may still be lower."]}, "run_times": {"this_property": ["HSE06 single point (14 atoms, 3×3×3 k-mesh): 32 s on 16 vCPUs (Intel Xeon).", "HSE06 DFPT permittivity and Born charges with their ground state (14 atoms, 3×3×3 k-mesh, further k-points of its own for the field's response): 44 s on 32 vCPUs (AMD EPYC).", "Together these used 32 vCPU-minutes."]}}